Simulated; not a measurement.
{"formula": "KAgThS3", "space_group": "Cmcm", "property": "band gap", "method": {"name": "HSE06, without phonons or spin–orbit coupling, but for the values that name the coupling", "program": "dft", "known_error": "In our tests on 80 compounds of Cu or Ag, HSE06 missed the measured gap by 0.35 eV on average, and was usually too narrow."}, "notes": ["The change that spin–orbit coupling makes to the gap is from HSE06 made self-consistent with it.", "Coordinates of k are in the reciprocal axes of the conventional cell."], "structure": {"cell": {"a": 4.183, "b": 13.744, "c": 10.691}, "sites": [["K", "4c", 0, 0.2579, 0.25], ["Ag", "4c", 0, 0.5414, 0.25], ["Th", "4a", 0, 0, 0], ["S", "4c", 0, 0.9321, 0.25], ["S", "8f", 0, 0.3689, 0.5476]], "relaxed_in": "r²SCAN+rVV10", "starting_structure": "a calculated one from the Open Quantum Materials Database"}, "values": {"band_gap_eV": 3.35, "gap_type": "indirect", "valence_top_at": "Γ", "conduction_bottom_at": "zone-boundary point k = (0, 1, 0)", "least_direct_gap_eV": 3.4, "least_direct_gap_at": "zone-boundary point k = (0, 1, 0)", "band_gap_with_spin_orbit_eV": 3.33, "least_direct_gap_with_spin_orbit_eV": 3.39}, "ground_state": {"method": "r²SCAN+rVV10", "program": "dft", "energy_above_hull_meV_per_atom": 0, "band_gap_eV": 2.82, "band_gap_with_spin_orbit_eV": 2.81, "magnetic_order": "none"}, "run_times": {"this_property": ["HSE06 single point with band energies (12 atoms, 48 k-points, bands at 2 k-points): 28 s on 16 vCPUs (AMD EPYC).", "HSE06 single point (12 atoms, 12 k-points): 9 s on 16 vCPUs (AMD EPYC).", "HSE06+SOC single point (12 atoms, 12 k-points): 55 s on 16 vCPUs (AMD EPYC).", "Together these used 25 vCPU-minutes."]}}